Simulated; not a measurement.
{"formula": "Cu7PSe6", "space_group": "P2_13", "property": "band gap under pressure", "method": {"name": "r²SCAN, from cells of slightly less and more volume with the shape and atoms relaxed, at 0 K", "program": "dft", "known_error": "In our tests of r²SCAN on nine mostly stiff crystals without moments, the gap's dE/d ln V was on average 1.0 eV from the measured one and its dE/dP 7 meV per GPa, though a soft crystal's error per GPa can be many times that."}, "notes": ["The remaining notes are on the crystal's structure and ground state.", "r²SCAN puts Cu's and Ag's filled d levels too high, so such a compound's gap is typically 0.6 to 1.1 eV too narrow, and can close."], "caution": "Some of these results are doubtful; see the notes after them.", "values": {"gap_slope_with_pressure_meV_per_GPa": -7.0, "gap_slope_with_log_volume_eV": 0.42, "least_direct_gap_slope_with_log_volume_eV": 0.42, "hydrostatic_bulk_modulus_GPa": 59.7}, "structure": {"cell": {"a": 10.069}, "sites": [["Cu", "4a", 0.1, 0.1, 0.1], ["Cu", "12b", 0.0237, 0.3532, 0.3214], ["Cu", "12b", 0.03, 0.774, 0.7493], ["P", "4a", 0.4932, 0.4932, 0.4932], ["Se", "4a", 0.2326, 0.2326, 0.2326], ["Se", "4a", 0.6215, 0.6215, 0.6215], ["Se", "4a", 0.9708, 0.9708, 0.9708], ["Se", "12b", 0.1191, 0.1223, 0.6444]], "relaxed_in": "r²SCAN", "starting_structure": "a calculated one from the Open Quantum Materials Database"}, "ground_state": {"method": "r²SCAN", "program": "dft", "energy_above_hull_meV_per_atom": 79, "band_gap_eV": 0.34, "magnetic_order": "none"}, "notes_on_the_results": {"notes": ["With 1% less and more volume (steps of 0.01 in ln V), and the shape and atoms relaxed, the pressure changes by +0.62 and −0.58 GPa, which is a bulk modulus of 59.7 GPa.", "The r²SCAN gap changes by −4 meV when squeezed and by +4 meV when stretched, so dE/d ln V is 0.42 eV and dE/dP is −7.0 meV per GPa.", "The gap stays direct, so the least direct gap has nearly the same slope.", "Its elastic constants didn't settle whether the structure is mechanically stable, and these results are for it with its symmetry kept.", "A slope of under 1 eV in the volume is within the method's error, so even its sign is unsure.", "The remaining notes are on the crystal's structure and ground state.", "Another structure of this formula, a measured one (COD 2102192) in space group Pna2_1, lies 13 meV per atom below the crystal."]}, "run_times": {"this_property": ["r²SCAN relaxation in a fixed cell, 3 runs (56 atoms, 54 k-points): from 77 s (3 steps) to 2.4 min (5 steps) on 16 vCPUs (Intel Xeon), summing to 5.9 min.", "r²SCAN single point with band energies, 3 runs (56 atoms, 3×3×3 k-mesh, bands at 24 k-points): 1.7 to 2.8 min each on 16 vCPUs (Intel Xeon), summing to 7.0 min.", "Together these used 3.4 vCPU-hours."]}}